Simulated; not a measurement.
{"fragment": "CH3CH(CH2)CH3", "formula": "C4H9", "abbreviations": {"CH3CH(CH2)CH3": "isobutyl, C4H9"}, "face": "RuAl(110)", "about": "Part of a network of reactions for the thermal atomic layer deposition of RuAl on itself. The slab was cut from the crystal at rev-vdW-DF2's lattice (a = 2.993 Å), and is 6.3 Å thick, with its lowest 50% of atoms held and Al and Ru outermost. In rev-vdW-DF2 its surface energy is 42% above that of the lowest face that was tried, (100), at chemical potentials midway between those of the film's equilibria with its two neighbouring solids. In rev-vdW-DF2's tests of this slab with Cl, CO and an adatom, a finer k-mesh than the energies' moved an energy of adsorption by up to 0.007 eV (0.4%), a wider cell (where the site was the same) by 0.01 eV (0.6%), and more held layers by 0.05 eV (2.7%), where the percentages are of those energies' mean size. The clean slab has no moment in rev-vdW-DF2, but r²SCAN+rVV10 has a magnetic state that is 1 meV an atom lower, which isn't used.", "method": "Plane-wave PAW DFT. rev-vdW-DF2 made the structures and vibrations, from starts that learned potentials proposed, and r²SCAN+rVV10, optB88-vdW and RPBE are single points on those structures. optB88-vdW is close kin to rev-vdW-DF2, so their agreement shows little, and RPBE has no dispersion, so it binds large fragments too weakly. A star marks what is adsorbed. Each fragment is alone in its cell on a clean face, where a film that grows is crowded and rough. Energies are electronic, with no zero-point energy unless they say so. The slab is Al32Ru32, with its lowest 32 atoms held, in a cell of 1.01 nm² by 25 Å, with a dipole correction. Its k-mesh is 2×2 shifted for structures and 3×3 for energies, which are extrapolated from a Gaussian smearing of 0.2 eV. Each energy had a search for lower electronic states. rev-vdW-DF2's also tested for a magnet, and the other methods have spin only where it found one. Free molecules and solids were relaxed in rev-vdW-DF2 too, in cells and meshes of their own, and each method has one cutoff for them and the slab. Atoms count as bonded within 1.22 times the sum of their covalent radii plus 0.1 Å, and hollows of different stacking aren't told apart. Wavenumbers are with the slab held still, so by the reduced mass the stretch of a bond to one of its atoms is too low, by up to about half where that atom is much the lighter.", "search": "The learned potential PET-MAD relaxed 112 starts, which were made by docking it at random sites. It then tried 64 changes to the lowest. Another learned potential relaxed 144 more starts. DFT relaxed 5 of the proposed structures.", "known_errors": ["Against 9 binding energies of H, O and small molecules on Ru, Rh and Ir, derived from measurements, the mean absolute error was 0.33 eV (29% of the mean size) in rev-vdW-DF2, 0.49 (43%) in r²SCAN+rVV10, 0.33 (29%) in optB88-vdW and 0.29 (25%) in RPBE. In rev-vdW-DF2, all of them were too strong. RPBE's error is mostly that of NH₃ and two alkanes, which it binds too weakly or not at all. In rev-vdW-DF2, 7 differences between them of over 0.2 eV (0.61 on average) were 25% off, and 100% had the right sign. So rev-vdW-DF2 missed our pass mark (0.2 eV and 25%, with differences under 50% off and 85% right in sign). Trends between faces are barely tested. No measured case had a halogen, a precursor or a large ligand, or was on Mo or a compound.", "A random 75 early fragments were searched again, about three times as hard and from another seed. In rev-vdW-DF2 that found a state over 0.1 eV lower (3% of a mean formation energy) in 6 of them, by at most 0.8 eV. The larger ones among them had had about 50 to 65 starts on PET-MAD, where later ones have 112."], "first_starts_that_became_something_else_on_PET-MAD": {"CH3C(CH2)CH3* + H*": 1}, "formation_energy_eV": {"reaction": "4 CH4(g) → CH3CH(CH2)CH3* + 3.5 H2(g)", "rev-vdW-DF2": 1.79, "r²SCAN+rVV10": 1.9, "optB88-vdW": 1.89, "RPBE": 3.3, "range": "1.51 eV, 68% of their mean size (0.11 eV without RPBE)", "signs": "agree"}, "in_rev-vdW-DF2": {"bonded": "C to 1 Al and 2 Ru; H to 1 Ru (×2); C to 1 Ru", "bonds_to_the_slab_Å": {"C1–Ru(s)": [2.23, 2.35], "C1–Al(s)": [2.38], "H3–Ru(s)": [1.95], "C4–Ru(s)": [2.4], "H5–Ru(s)": [1.81]}, "own_bonds_Å": {"C1–H3": 1.16, "C1–C4": 1.51, "C4–H5": 1.22, "C4–C6": 1.53, "C4–C10": 1.53}, "bader_charge_e": -0.37, "bader_charges_e": {"C1": -0.41, "C4": 0.01, "C6": 0.03, "C10": 0.03}, "work_function_eV": {"clean": 4.91, "with_it": 4.13}, "d_band_centre_of_the_bonded_atoms_when_clean_eV": -0.83, "largest_move_of_a_slab_atom_Å": 0.23, "wavenumbers_cm-1": "65 81 118 169 182 224 250 345 392 433 514 714 794 827 932 943 1012 1061 1078 1165 1184 1209 1330 1349 1370 1420 1427 1439 1445 1593 1796 2299 2858 2922 2936 2990 3002 3008 3014", "poses_and_their_eV_above_it_on_the_structures_mesh": [["C to 1 Al and 2 Ru; H to 1 Ru (×2); C to 1 Ru", 0.0], ["C to 1 Al and 2 Ru; H to 1 Ru (×2)", 0.22], ["C to 2 Ru; H to 1 Ru", 0.22], ["C to 1 Ru (×2); H to 1 Ru", 0.26], ["C to 1 Al and 2 Ru; H to 1 Ru", 0.26]], "structure_Å": "C1 0.00 0.00 1.75; H2 -0.80 0.67 2.12; H3 0.99 0.58 1.93; C4 -0.02 -1.28 2.56; H5 -0.16 -2.27 1.85; C6 1.28 -1.60 3.29; H7 2.16 -1.47 2.64; H8 1.39 -0.92 4.15; H9 1.29 -2.63 3.67; C10 -1.23 -1.38 3.49; H11 -1.09 -0.71 4.35; H12 -2.16 -1.10 2.97; H13 -1.35 -2.41 3.87; Al(s) -1.25 0.89 -0.07; Ru(s) 1.41 0.79 0.05; Ru(s) -0.33 -1.55 0.19"}, "run_times": ["a search for a fragment's poses with the learned potential PET-MAD (77 atoms): 475 s on 16 vCPUs (Intel Xeon).", "relaxations with a learned potential, and not DFT (77 atoms): 30 s on one shared H100.", "rev-vdW-DF2 relaxation of a slab, 6 runs (64 to 77 atoms): 22 to 249 s each on 16 vCPUs (AMD EPYC, Intel Xeon).", "rev-vdW-DF2 single point on a slab, with a search for lower electronic states, 3 runs (64 to 77 atoms): 15 to 615 s each on 16 vCPUs (AMD EPYC, Intel Xeon).", "r²SCAN+rVV10 single point on a slab, with a search for lower electronic states, 2 runs (64 to 77 atoms): 108 to 202 s each on 16 vCPUs (Intel Xeon).", "optB88-vdW single point on a slab, with a search for lower electronic states, 2 runs (64 to 77 atoms): 29 to 33 s each on 16 vCPUs (AMD EPYC).", "RPBE single point on a slab, with a search for lower electronic states, 2 runs (64 to 77 atoms): 24 to 25 s each on 16 vCPUs (AMD EPYC, Intel Xeon).", "rev-vdW-DF2 force constants of an adsorbate by finite differences in the DFT code, 3 runs (77 atoms): 376 to 948 s each on 16 vCPUs (AMD EPYC, Intel Xeon)."]}